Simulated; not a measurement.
{"title": "Selective deposition: MoCl₅ [molybdenum pentachloride] on a layer of the inhibitor SiMe₂(NMe₂)₂ [bis(dimethylamino)dimethylsilane] on methylated amorphous SiO₂ (a model of SiOCH), with 2.8 Si–CH₃ and 1.4 OH per nm²", "layer": {"each_molecule_binds_by": "SiMe₂(NMe₂)₂ + H* → SiC₄H₁₂N* + C₂H₇N", "molecules_in_the_full_cell": 1, "molecules_per_nm2": 0.7, "note": "The layer is taken as given here, whether or not it would form and last at a process's temperature."}, "notation": "A star marks what is bound to the surface, and an inhibitor's group is written as its formula in square brackets.", "series": [{"series": "Selective deposition: MoCl₅ [molybdenum pentachloride] on a layer of SiMe₂(NMe₂)₂ [bis(dimethylamino)dimethylsilane] on each surface", "what_changes": "the surface"}, {"series": "Selective deposition: each precursor on a layer of SiMe₂(NMe₂)₂ [bis(dimethylamino)dimethylsilane] on methylated amorphous SiO₂ (a model of SiOCH), with 2.8 Si–CH₃ and 1.4 OH per nm²", "what_changes": "the precursor"}, {"series": "Selective deposition: MoCl₅ [molybdenum pentachloride] on a layer of each inhibitor on methylated amorphous SiO₂ (a model of SiOCH), with 2.8 Si–CH₃ and 1.4 OH per nm²", "what_changes": "the inhibitor"}], "method": {"slab": "The slab was cut from a glass that the learned potential PET-MAD-S 1.6 quenched from the melt, and that r²SCAN+rVV10 relaxed to zero stress. Its lower part is held, and the cut bonds there are capped with H or OH. That potential chose which silanols to condense, and CH₃ then took the place of four of the six OH that were left. One OH lies in the open, and the other is sheltered, on a Si that also bears a CH₃. r²SCAN+rVV10 relaxed that, and found none of a learned potential's annealed forms lower. Learned potentials proposed the layer's packing. For this record DFT relaxed all but the 34 held atoms of the slab's 126 (Si₃₀C₈H₃₁NO₅₆), in a periodic cell of 12.05 by 12.04 Å at 91° (1.45 nm²) that is 27.5 Å high.", "dft": "Plane-wave PAW DFT, with a cutoff of 540 eV (around which the plane waves fade out), the Γ point alone, Gaussian smearing of 0.01 eV and a dipole correction. Each gas is one molecule in a box, at the same cutoff. Structures were converged on r²SCAN+rVV10's own forces, to 0.05 eV/Å, or at worst 0.1, unless a doubt says otherwise, by our optimiser, in which a learned potential only chooses the next point. Each energy is then a single point with a search for lower electronic states, magnetic ones included. The values in HSE06-D3(BJ), optB88-vdW and rev-vdW-DF2 are such single points on r²SCAN+rVV10's structures, and not those methods' own minima or saddles.", "search": "The structures were proposed by the potential PET-MAD (PET-MAD-S 1.6, learned from r²SCAN without spin), with D3(BJ) added. For binding, the whole precursor was dropped on the layer from up to 32 starts, and the lowest were briefly annealed with the layer. A reaction's own start counts as bound too, unless the potential's way in to it has a hump that would hinder it. A lower start behind such a hump is noted, or listed as a reaction if it binds by over 1.8 eV. Each search's energies count from the lowest, in DFT, of a few forms of the layer alone, among them any lower one that it had itself made. These reactions were searched, unless a note says otherwise: the sort that is fastest on the clean face and up to two others, at the roomiest places that the layer leaves, and the likeliest of a few sorts of attack on the inhibitor. For each, the precursor was lowered into the layer from up to 32 starts, held with its bonds half made, and annealed. The lowest structures were climbed to saddles, or scanned along those bonds. Where the top was low, the precursor was also drawn back out by stages, to look for a higher point on its way in. DFT then converged the best path's top and its products, but didn't follow the path between them. A saddle has a negative curvature in DFT along the reacting bonds, and may have soft unstable motions besides. Where none was reached, the top is a structure that springs held, without the springs' energy, which can lie above or below the true saddle. Where the way in has a top too, the values are for the one whose free energy at 500 K is estimated to be higher, and each rate takes whichever is higher by its own method and temperature. A second learned potential also annealed some of the best structures, and its structure is used where DFT found that clearly lower. A lower pose or path, or another reaction altogether, may exist.", "states": "All of these are r²SCAN+rVV10's, unless a key names another method. An atom's number is its place in the cell, and a bonded neighbour is any atom within about 1.3 times the sum of the covalent radii, which at a saddle can be a mere contact. Energies count from the surface before the step, with any arriving gas far away. Atoms' moments are Hirshfeld's. A slab's gap and edges are those of the whole thin slab at its k-points, surface states and underside included, so they aren't the material's own. The dipole is the whole cell's, and is positive where its positive end is on top. The room above a site is the mean distance to the inhibitors' nearest heavy atom from points 1.5, 3 and 4.5 Å above it, each counted up to 6 Å. Positions are those of the precursor and the atoms that hold it, with the vacuum along +z.", "rates": "Rates are by transition-state theory, from each named method's energies on r²SCAN+rVV10's structures, with a value for each temperature. The spread is the range of the methods' logarithms. rev-vdW-DF2 and optB88-vdW are close kin, so their agreement shows little. Gases are ideal, with their translation, rigid rotation, symmetry number and spin. Vibrations from the clean face are r²SCAN+rVV10's harmonic ones for the same sort of state without the inhibitor, so they leave out any entropy that crowding takes. Estimated vibrations come from a rule of ours, which turns a gas's rigid motions into soft vibrations and is fitted to calculated ones, so their prefactors are only typical ones. On 919 calculated states, most of them outside that fit, it misses the free energy's thermal part by 12% on average (about 13-fold in a rate at 280 °C), and by far more with bulky ligands, so it's shifted to match a like calculated state where there is one. Every site is taken to cover 0.2 nm², to match the calculated one, to ignore its neighbours and to trap each molecule that strikes it while it's empty. Desorption follows from that by detailed balance. “At once” marks a constant over kT/h, about 10¹³ s⁻¹, where this theory fails and no spread is given. A reaction's rate is how fast an unreacted site is converted for good, if that were its only reaction. A product can fall back until its by-product leaves, or until a further step uses it up, which is assumed to take a second. Only the time that a site spends unreacted is counted, so a rate can exceed that step's. The rate includes the wait for a molecule, so it can't exceed the collisions, and methods that all reach that limit may still differ on the barrier. Tunnelling, other conformers and a weakly bound molecule's free gliding are left out, so the spread isn't the whole error. These are single steps on an ideal face, and not rates of growth."}, "known_errors": ["This method's transition states missed our check against measurements: r²SCAN+rVV10 put 18 of 19, mostly of small molecules on silicon and metals, lower against the gas than experiments do, and was off by 0.38 eV on average (76% of their mean size, or 3.7 decades in a rate at 250 °C), and rev-vdW-DF2 by 0.30 eV (59%). A second check judged r²SCAN+rVV10's mean errors by pass marks that we fixed beforehand. Its measurements are mostly of small molecules, and its desorptions mostly of weakly bound ones, near 200 K. The 55 free-energy barriers to desorption from metals were 22% off, mostly too high, which passes, but is no better than guessing one value for all (rev-vdW-DF2 was 30% off, mostly too low, and misses). Without Au and Ag r²SCAN+rVV10's error is 32%, which would miss. The 31 on bare oxides and graphite were 18% off, which passes (rev-vdW-DF2 was 29% off, and misses). The 20 prefactors of desorption were 1.5 decades off, mostly too high, which only just passes, but is no better than guessing one value for all. The 16 free-energy barriers to a first reaction on metals were 26% off, mostly too low, which misses (rev-vdW-DF2 was 26% off, mostly too low, and misses). The 14 free-energy barriers to a layer's decomposition on metals were 51% off, mostly too high, which misses, and is no better than guessing one value for all (rev-vdW-DF2 was 50% off, and misses). The worst was four times too high, in a perfect layer that left its fragments no free site, and 3 more layers gave no value. The 10 chances that a precursor reacts at a collision were 4.2 decades off, too high in 8, which misses, and is no better than guessing one value for all (rev-vdW-DF2 was 4.0 decades off, too high in 8, and misses). About half of those references are our estimates from the dose that saturates a face, whereas the calculation is for its best site. The 12 chances that H₂ or CH₄ reacts at a collision with a metal were 1.6 decades off, too high in 12, which passes (rev-vdW-DF2 was 1.0 decades off, too high in 10, and passes). The 43 full layers' densities were 27% off, which misses. On metals the outcome was right for 42 of 43 molecules that react on heating, and 18 of 27 that leave whole, which misses. Another 5 of its slowest cases hadn't ended. No rate was checked for a precursor of Mo, Ru or Hf, on a native oxide, or for any precursor on a layer.", "The layer is one packing in a small periodic cell, on an ideal slab, and a missing molecule repeats in every cell. A real layer has a range of gaps, and boundaries and dirt, and can spread aside to make room. A co-reactant can also change it, as by hydrolysing a silane's remaining ligands. So these numbers don't say whether a real film grows. No barrier in a layer has been checked against a measurement.", "Forty cases on layers were searched again, from another seed and with twice the effort. In r²SCAN+rVV10, 76 bound states moved by 0.06 eV on average (5% of the binding), and three were lower by 0.2 to 0.9 eV. 126 reactions' tops moved by 0.15 eV (13% of their mean distance from the gas's level): 12 were lower by 0.2 to 1.3 eV, and 14 higher by 0.2 to 1.0. So the fastest rate at 250 °C moved over a hundredfold on 17 of 75 faces. Both searches share their potentials and their rules for sites, and can miss the same path.", "Outside the rates, energies are electronic ones, extrapolated to no smearing, with no zero-point, thermal or entropy terms and no spin–orbit coupling. They hold for this slab and coverage, and the slab's size wasn't varied for this case.", "These are calculated steps on ideal slabs, and no forecast of whether or where a film grows, even where the methods agree. A rule that we built on such steps called 22 of 50 published cases of selective deposition rightly (44%), where always saying “no selectivity” gets 25.", "The SiOCH slab may not be in its lowest form. "], "doubts": ["This is one patch of 1.5 nm² of one glass, whose sites differ from each other and from other patches'. It has strained small rings, and hollows about 5 Å deep. Its methyls are all on top, where a real low-k film also has them inside, and often pores."], "on_the_full_layer": {"the_layer_alone": {"room_above_the_roomiest_site_Å": 6.0, "gap_eV": {"r²SCAN+rVV10": 3.83, "HSE06-D3(BJ)": 4.71}, "band_edges_from_the_vacuum_eV": {"r²SCAN+rVV10": {"highest_filled": -5.03, "lowest_empty": -1.2}, "HSE06-D3(BJ)": {"highest_filled": -5.71, "lowest_empty": -1.0}}, "dipole_e_Å": 0.03}, "binding": {"doubts": ["Some of these results are doubtful; see the notes after them."], "value": {"quantity": "adsorption energy of the whole precursor, which is negative where it binds", "eV": {"r²SCAN+rVV10": -0.87, "HSE06-D3(BJ)": -0.93, "optB88-vdW": -1.03, "rev-vdW-DF2": -0.75}, "agreement": "The slab's 4 methods with dispersion agree on the sign, and span 0.28 eV, or 32% of r²SCAN+rVV10's value."}, "held_by": "the charge that it has traded with the surface, with no bond or hydrogen bond, going by distances", "shortest_distances_Å": {"its Cl to an inhibitor's H": 2.6}, "height_of_its_Mo_above_the_undisturbed_layer's_highest_heavy_atom_Å": -0.7, "bader_charge_of_the_bound_molecule_e": -0.43, "notes": ["HSE06-D3(BJ)'s values are less sure, since the program warned of the bound precursor (gap may close)."], "notes_on_the_results": {"doubts": ["The bound precursor is partly or wholly an ion, with no bond to the face or the layer. Such ions repel, so this binding holds only for about one to a cell, and doesn't show that they would fill the sites."]}}, "reactions": [{"sort": "exchange of its Cl with the face's O–H", "equation": "O–H* + MoCl₅ → O–MoCl₄* + HCl"}, {"sort": "an attack across the Si–O bond that anchors the inhibitor", "equation": "O–[C₄H₁₂NSi]* + MoCl₅ → O–MoCl₄* + [C₄H₁₂NSi]Cl", "outcome": "DFT converged a saddle, which in the learned potential leads from the whole precursor to the products. On the way in between the inhibitors, the potential found no hump that lay above both its own top of the reaction and a level 1.1 eV under the gas.", "values": [{"quantity": "energy of the saddle, from the layer and the gas apart", "eV": {"r²SCAN+rVV10": 2.0, "HSE06-D3(BJ)": 2.04, "optB88-vdW": 1.76, "rev-vdW-DF2": 2.01}, "agreement": "The slab's 4 methods with dispersion agree on the sign, and span 0.28 eV, or 14% of r²SCAN+rVV10's value."}, {"quantity": "barrier, from the bound precursor to the saddle", "eV": {"r²SCAN+rVV10": 2.87, "HSE06-D3(BJ)": 2.97, "optB88-vdW": 2.79, "rev-vdW-DF2": 2.76}, "agreement": "The slab's 4 methods with dispersion span 0.21 eV, or 7% of r²SCAN+rVV10's value."}, {"quantity": "reaction energy with all the products on the surface, from the layer and the gas apart", "eV": {"r²SCAN+rVV10": -0.61, "HSE06-D3(BJ)": -0.8, "optB88-vdW": -0.76, "rev-vdW-DF2": -0.5}, "agreement": "The slab's 4 methods with dispersion agree on the sign, and span 0.30 eV, or 49% of r²SCAN+rVV10's value."}, {"quantity": "reaction energy with its last product in the gas, from the layer and the gas apart", "eV": {"r²SCAN+rVV10": 0.08, "HSE06-D3(BJ)": -0.05, "optB88-vdW": 0.16, "rev-vdW-DF2": 0.08}, "agreement": "The slab's 4 methods with dispersion disagree on the sign, and span 0.21 eV, about a value near zero."}], "states": [{"state": "the reaction's top", "energy_eV": 2.0, "lengths_Å": {"Si109–Cl128": 2.53, "Mo127–O106": 2.21, "Si109–O106": 2.44, "Mo127–Cl128": 2.36}, "height_of_its_Mo_above_the_undisturbed_layer's_highest_heavy_atom_Å": -0.5, "bonded_neighbours_Å": {"O106": "Si71 1.65, Mo127 2.21", "Si109": "N119 1.72, C110 1.86, C114 1.86, Cl128 2.53", "Mo127": "O106 2.21, Cl131 2.26, Cl129 2.28, Cl130 2.29, Cl132 2.31, Cl128 2.36", "Cl128": "Mo127 2.36, Si109 2.53"}, "bader_charges_e": {"O106": -1.49, "Si109": 2.89, "Mo127": 2.18, "Cl128": -0.55}, "moments_muB": {"cell": 1.0, "Mo127": 0.82}, "gap_eV": {"r²SCAN+rVV10": 0.31, "HSE06-D3(BJ)": 1.22}, "dipole_e_Å": -0.31}, {"state": "the products on the surface", "energy_eV": -0.61, "lengths_Å": {"Si109–Cl128": 2.18, "Mo127–O106": 1.83, "Si109–O106": 4.9, "Mo127–Cl128": 2.73}, "height_of_its_Mo_above_the_undisturbed_layer's_highest_heavy_atom_Å": -0.8, "bonded_neighbours_Å": {"O106": "Si71 1.63, Mo127 1.83", "Si109": "N119 1.71, C110 1.84, C114 1.85, Cl128 2.18", "Mo127": "O106 1.83, Cl132 2.26, Cl129 2.30, Cl131 2.32, Cl130 2.33, Cl128 2.73", "Cl128": "Si109 2.18, Mo127 2.73"}, "bader_charges_e": {"O106": -1.3, "Si109": 2.99, "Mo127": 2.25, "Cl128": -0.74}, "moments_muB": {"cell": 1.0, "Mo127": 0.78}, "gap_eV": {"r²SCAN+rVV10": 0.88, "HSE06-D3(BJ)": 1.88}, "dipole_e_Å": -0.45}, {"state": "the surface without what leaves", "energy_eV": 0.08, "lengths_Å": {"Mo127–O106": 1.8}, "height_of_its_Mo_above_the_undisturbed_layer's_highest_heavy_atom_Å": -0.9, "bonded_neighbours_Å": {"O106": "Si71 1.66, Mo127 1.80", "Mo127": "O106 1.80, Cl129 2.25, Cl132 2.26, Cl130 2.31, Cl131 2.33"}, "bader_charges_e": {"O106": -1.26, "Mo127": 2.23}, "moments_muB": {"cell": 1.0, "Mo127": 0.78}, "gap_eV": {"r²SCAN+rVV10": 0.82, "HSE06-D3(BJ)": 2.04}, "dipole_e_Å": -0.55}]}], "rates": {"celsius": [250, 400, 550], "gas_pressure_Pa": 10, "log10_collisions_with_a_site_per_second": [4.1, 4.1, 4.0], "the_whole_molecule": {"vibrations": "estimated", "entropy_of_adsorption_J_per_mol_K_at_400_C_and_1_bar": -166, "desorption": {"log10_prefactor_per_second_at_400_C": 16.5, "arrhenius_activation_energy_eV_at_400_C": {"r²SCAN+rVV10": 0.73, "rev-vdW-DF2": 0.6, "optB88-vdW": 0.89, "HSE06-D3(BJ)": 0.79}, "log10_rate_constant_per_second": {"r²SCAN+rVV10": [9.5, 11.1, 12.1], "rev-vdW-DF2": [10.7, 12.0, 12.8], "optB88-vdW": [8.0, 9.9, 11.1], "HSE06-D3(BJ)": [8.9, 10.7, 11.7], "spread": [2.7, 2.1, 1.7]}}, "log10_share_of_sites_taken_if_it_did_not_react": {"r²SCAN+rVV10": [-5.4, -7.0, -8.0], "rev-vdW-DF2": [-6.5, -7.9, -8.8], "optB88-vdW": [-3.8, -5.8, -7.1], "HSE06-D3(BJ)": [-4.8, -6.6, -7.7], "spread": [2.7, 2.1, 1.7]}}, "reactions": [{"equation": "O–H* + MoCl₅ → O–MoCl₄* + HCl"}, {"equation": "O–[C₄H₁₂NSi]* + MoCl₅ → O–MoCl₄* + [C₄H₁₂NSi]Cl, where the inhibitor's group is in square brackets", "vibrations": "estimated", "over_its_transition_state_from_the_bound_molecule": {"log10_prefactor_per_second_at_400_C": 11.8, "log10_rate_constant_per_second": {"r²SCAN+rVV10": [-15.1, -9.1, -5.3], "rev-vdW-DF2": [-13.9, -8.2, -4.6], "optB88-vdW": [-14.2, -8.4, -4.8], "HSE06-D3(BJ)": [-16.0, -9.8, -5.9], "spread": [2.1, 1.6, 1.3]}}, "log10_rate_per_site_per_second_if_it_were_the_only_reaction": {"r²SCAN+rVV10": [-20.4, -16.1, -13.3], "rev-vdW-DF2": [-20.5, -16.1, -13.3], "optB88-vdW": [-18.1, -14.3, -11.8], "HSE06-D3(BJ)": [-20.8, -16.4, -13.5], "spread": [2.7, 2.1, 1.7]}}]}}, "run_times": ["annealing of the layer with the learned potential PET-MAD and D3(BJ) (126 atoms): 526 s on 16 vCPUs (AMD EPYC).", "search for the precursor's poses on the layer with the learned potential PET-MAD and D3(BJ) (132 atoms): 695 s on 16 vCPUs (AMD EPYC).", "search for the precursor's reaction in the layer with the learned potential PET-MAD and D3(BJ), 2 runs (132 atoms): 1,620 to 1,969 s each on 16 vCPUs (AMD EPYC, Intel Xeon).", "r²SCAN+rVV10 relaxation of a molecule in the DFT code, with the learned potential PET-MAD choosing the steps, 3 runs (2 to 19 atoms): 15 to 104 s each on 8 vCPUs (AMD EPYC).", "r²SCAN+rVV10 single point of a molecule in the DFT code, with a search for lower electronic states, 3 runs (2 to 19 atoms): 16 to 59 s each on 8 vCPUs (AMD EPYC).", "r²SCAN+rVV10 relaxation, with the learned potential PET-MAD choosing the steps, 11 runs (113 to 132 atoms): 32 to 414 s each on 16 vCPUs (AMD EPYC).", "anneals by molecular dynamics, and relaxations with a learned potential, and not DFT, 3 runs (132 atoms): 147 to 155 s each on one shared H100.", "r²SCAN+rVV10 single point, with a search for lower electronic states, 8 runs (113 to 132 atoms): 73 to 399 s each on 16 vCPUs (AMD EPYC).", "r²SCAN+rVV10 search for a saddle in the DFT code, with the learned potential PET-MAD choosing the steps, 3 runs (132 atoms): 338 to 529 s each on 16 vCPUs (AMD EPYC).", "rev-vdW-DF2 single point, with a search for lower electronic states (126 atoms): 60 s on 16 vCPUs (AMD EPYC).", "optB88-vdW single point, with a search for lower electronic states (126 atoms): 51 s on 16 vCPUs (AMD EPYC).", "HSE06-D3(BJ) single point, with a search for lower electronic states (126 atoms): 17 s on one H200.", "rev-vdW-DF2 single point of a molecule in the DFT code, with a search for lower electronic states, 3 runs (2 to 19 atoms): 15 to 68 s each on 8 vCPUs (AMD EPYC).", "optB88-vdW single point of a molecule in the DFT code, with a search for lower electronic states, 3 runs (2 to 19 atoms): 11 to 68 s each on 8 vCPUs (AMD EPYC).", "HSE06-D3(BJ) single point of a molecule in the DFT code, with a search for lower electronic states, 2 runs (6 to 19 atoms): 14 to 16 s each on one H200.", "HSE06-D3(BJ) single point of a molecule in the DFT code, with a search for lower electronic states (2 atoms): 14 s on 8 vCPUs (AMD EPYC).", "rev-vdW-DF2 single points on 7 structures in the DFT code, with a search for lower electronic states (132 atoms): 801 s on 16 vCPUs (AMD EPYC).", "optB88-vdW single points on 7 structures in the DFT code, with a search for lower electronic states (132 atoms): 931 s on 16 vCPUs (AMD EPYC).", "HSE06-D3(BJ) single points on 7 structures in the DFT code, with a search for lower electronic states (132 atoms): 161 s on one H200."]}